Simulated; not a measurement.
{"formula": "Pr2Ir2O7", "space_group": "Fd-3m", "property": "Mössbauer parameters", "of": {"nucleus": "193Ir"}, "method": {"name": "r²SCAN", "program": "our DFT code", "known_error": "These runs use our DFT code's usual PAW data, as the ground state did."}, "notes": ["The hyperfine field rests on the calculated magnetic order, leaves out its orbital and dipolar parts, which can be as large, and isn't given as a value. It has hardly been tested at this nucleus, and may be several times off.", "Spin–orbit coupling is left out, which can move the gradients at and beside Ir. In our tests it moved some heavy elements' by next to nothing, and Bi's in Bi₂Se₃ by over half.", "The gradients are those of the magnetic state, whose order, uneven filling of the orbitals or slight distortion can give a site a gradient or an asymmetry that the structure's symmetry forbids.", "The gradient at Ir depends on how its open d shell is filled, which spin–orbit coupling, left out here, can change. In our tests on four salts of Fe with nearly degenerate d orbitals, the splittings were mostly 1.6 to 3 times too large.", "The remaining notes are on the crystal's structure and ground state.", "Pr is calculated as trivalent, with its 4f electrons held in the core, so their moment and levels are left out. Its PAW file is pslibrary's, regenerated with an added f projector that was set by agreement with VASP.", "Without a U, r²SCAN can turn an insulating oxide or halide with moments into a metal.", "r²SCAN can give a metal moments that are too large, or that the real one lacks, and can choose the wrong order."], "caution": "The crystal's structure or ground state is in some doubt; see the notes after the results.", "structure": {"origin_choice": 2, "cell": {"a": 10.446}, "sites": [["Pr", "16c", 0, 0, 0], ["Ir", "16d", 0.5, 0.5, 0.5], ["O", "8a", 0.125, 0.125, 0.125], ["O", "48f", 0.4201, 0.125, 0.125]], "relaxed_in": "r²SCAN", "starting_structure": "a calculated one from the Materials Project"}, "values": {"sites": {"Ir": {"isomer_shift_mm_per_s": -1.29, "quadrupole_splitting_mm_per_s": -1.85, "Vzz_1e21_V_per_m2": -12.0, "asymmetry": 0.09, "Vzz_axis": "along ⟨111⟩", "contact_hyperfine_field_T": null}}}, "ground_state": {"method": "r²SCAN", "program": "our DFT code", "energy_above_hull_meV_per_atom": 13, "magnetic_order_without_4f_moments": "antiferromagnetic", "kind_of_order_is_decided_in_this_method": false}, "notes_on_the_results": {"notes": ["The parameters are for atoms at rest. Velocities are for the γ ray of 73 keV. The splitting has the sign of eQVzz, for the ground level's tabulated quadrupole moment Q of +751 mb (Stone, IAEA, INDC(NDS)-0833, 2021).", "At Ir the calculation gives a contact hyperfine field of size 23.3 T.", "By Löwdin's projections in our DFT code, Ir's d orbitals hold 7.04 electrons, and dxy + dx²−y² − (dxz + dyz)/2 − dz² is −0.34, with z along the axis of Vzz. These counts move charge from anions to cations, so they compare only between sites with like neighbours, and to about 0.03 electron. A positive imbalance makes Vzz more positive, but uneven p orbitals, which aren't counted, often outweigh it.", "The isomer shift is against Ir metal, from the density at the nucleus by a straight line that is fitted to the measured shifts of 7 sites. So few sites make the known error itself unsure, and five of them are complex ions, which we calculated in salts of our own choice. Any hyperfine field from the 4f moments of Pr is left out.", "The remaining notes are on the crystal's structure and ground state.", "The magnetic order is undecided, since the lowest states are too close to rank with confidence.", "The ground state leaves out spin–orbit coupling, which is strong on Ir, and can change or remove the moments, and with them the order and any gap.", "A further run with spin–orbit coupling ended with markedly other moments than the ground state's, which may or may not be the coupling's doing."]}, "run_times": {"this_property": ["Our DFT code, r²SCAN single point with electric field gradients (44 atoms, 245 k-points, spin-polarised): 3.3 min on 16 vCPUs (Intel Xeon).", "Our DFT code, r²SCAN single point with electric field gradients on a coarser k-mesh as a check (44 atoms, 96 k-points, spin-polarised): 4.6 min on 4 vCPUs (Intel Xeon).", "Our DFT code, r²SCAN single point (44 atoms, 216 k-points, spin-polarised): 3.4 min on 16 vCPUs (AMD EPYC).", "Together these used 2.1 vCPU-hours."]}}